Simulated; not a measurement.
{"material": "amorphous Ta₆₄Nb₂₇Si₉ oxide", "nominal_atomic_percent": {"Nb": 7.81, "O": 71.06, "Si": 2.6, "Ta": 18.52}, "how_its_cells_were_made": "The learned potential PET-MAD-S 1.6 cooled 6 melts of about 99 atoms (starting temperature 4200 to 4400 K) at 93 to 97 K/ps, with its pressure corrected to DFT's, to 45% of their starting temperature, and then to 300 K in a few ps. VASP, in r²SCAN+rVV10 without spin, then relaxed each glass's atoms and volume at 0 K. Springs kept the hot anions from pairing. So fast a quench leaves more disorder than a real glass has, and the composition may really crystallise or unmix.", "cell": "Number 2 of 6. One cell's values scatter about the glass's.", "atoms_in_the_cell": {"Nb": 8, "O": 69, "Si": 2, "Ta": 18}, "structure": {"method": "A learned potential's quench, last relaxed in r²SCAN+rVV10 by our DFT code.", "cubic_cell_side_angstrom": 11.054, "positions_angstrom": {"Nb": [[8.45, 9.16, 8.76], [5.31, 9.74, 7.17], [10.45, 9.86, 0.47], [3.54, 6.32, 3.34], [6.47, 2.19, 3.92], [9.31, 4.9, 10.42], [0.7, 10.76, 8.35], [0.27, 3.7, 1.76]], "O": [[9.98, 6.2, 8.9], [2.19, 8.7, 4.07], [6.28, 5.55, 8.71], [0.78, 2.75, 0.18], [7.12, 6.46, 5.12], [8.07, 1.42, 0.34], [2.66, 5.74, 4.95], [3.9, 3.01, 7.05], [1.0, 9.62, 1.66], [6.94, 4.02, 3.83], [2.09, 4.27, 1.8], [1.85, 2.36, 5.07], [4.07, 2.39, 0.49], [4.69, 2.21, 4.67], [10.59, 8.82, 9.03], [4.72, 0.39, 6.82], [9.37, 10.66, 1.76], [7.09, 1.36, 5.53], [1.65, 6.96, 8.05], [0.32, 5.45, 0.03], [8.03, 6.16, 10.92], [7.44, 8.76, 3.43], [9.92, 10.92, 7.79], [0.61, 9.07, 6.69], [6.34, 8.7, 5.98], [4.9, 9.41, 8.88], [9.04, 4.74, 5.2], [2.71, 4.29, 10.13], [8.63, 10.1, 5.47], [1.81, 7.86, 10.74], [4.36, 10.01, 2.54], [6.07, 7.79, 0.9], [2.53, 6.97, 1.96], [10.39, 3.68, 9.22], [6.64, 10.56, 1.55], [4.39, 7.18, 9.96], [5.61, 2.98, 9.06], [1.26, 1.55, 8.73], [9.58, 4.14, 1.12], [2.19, 9.66, 8.79], [9.04, 7.99, 7.02], [7.96, 1.33, 3.03], [3.66, 8.83, 6.54], [10.26, 7.96, 0.71], [11.04, 1.92, 2.44], [8.77, 9.95, 10.39], [7.93, 3.69, 10.05], [2.82, 0.76, 1.83], [3.19, 10.99, 4.66], [7.2, 7.99, 9.27], [4.92, 7.57, 3.5], [4.04, 5.6, 7.4], [0.04, 3.83, 3.91], [4.35, 4.9, 2.56], [7.29, 10.3, 7.74], [5.71, 0.79, 10.49], [9.89, 1.61, 5.59], [1.89, 0.26, 6.76], [9.54, 7.28, 4.37], [0.12, 5.99, 2.65], [0.82, 0.03, 4.02], [0.28, 10.92, 10.29], [6.64, 4.14, 6.34], [7.95, 1.59, 8.2], [1.52, 4.15, 7.63], [0.31, 6.19, 6.07], [5.33, 5.03, 0.18], [3.83, 10.0, 0.15], [5.54, 1.64, 2.37]], "Si": [[7.99, 0.48, 1.64], [7.42, 4.91, 5.12]], "Ta": [[3.7, 4.14, 0.68], [2.25, 5.62, 6.88], [7.1, 1.99, 9.79], [2.29, 10.38, 2.87], [2.18, 9.6, 5.74], [6.16, 6.5, 10.36], [8.03, 8.25, 5.18], [1.11, 3.25, 9.43], [10.51, 5.68, 4.46], [0.22, 1.83, 4.33], [3.34, 8.75, 9.97], [8.53, 0.59, 6.54], [5.89, 8.82, 2.39], [10.8, 7.41, 7.78], [5.36, 4.23, 7.71], [3.43, 1.6, 5.9], [0.77, 6.95, 0.99], [4.69, 0.57, 1.05]]}}, "density": {"method": "The volume that VASP's r²SCAN+rVV10 gave after the learned potential's quench.", "known_error": "It was 4% from the measured density (root mean square) in 45 oxide glasses and dense films.", "g_per_cm3": 6.34}, "thermal_conductivity": {"method": "Calculated by the harmonic theory of Allen and Feldman, in r²SCAN+rVV10 without spin, by our plane-wave PAW DFT code. That relaxed the cell's atoms again at its volume, to 0.003 eV/Å, and found its force constants by perturbation theory, at 500 eV and Γ. They were interpolated to 4×4×4 wavevectors, with the long-ranged forces of the Born charges. A mode's diffusivity sums its couplings to the others by the heat flux, and we gave that sum's delta function a Gaussian's standard deviation of 1.1 meV, which is four spacings of the lower half of the modes. The modes have Bose–Einstein statistics, and the structure is frozen at every temperature. Anharmonicity, the long free paths of sound waves, any electrons' heat and a film's interfaces are left out.", "known_error": "It usually reads low, and it failed its check on films. For about 55 bulk oxide glasses at room temperature, it gave a median 0.8 of the measured value, and 0.65 to 1.1 for eight in ten. About a quarter of those were measured as diffusivities, which we multiplied by our own heat capacities. For 19 oxide and nitride films the median was 0.8 too, but that range was 0.5 to 1.6, and it predicted the changes between one laboratory's films no better than assuming none. In–Zn and In–Ga–Zn oxides read 0.45 to 0.75, and no oxide of Hf or Zr could be checked. Other temperatures are nearly unchecked, and the cold values can be much lower still, as Si₃N₄'s was at 100 K.", "cautions": ["Some of these results are doubtful; see the notes after them."], "at_300_k_w_per_m_k": 0.772, "along_x_y_and_z_at_300_k_w_per_m_k": [0.799, 0.724, 0.793], "by_temperature_w_per_m_k": {"100 K": 0.425, "150 K": 0.563, "200 K": 0.657, "250 K": 0.723, "300 K": 0.772, "400 K": 0.837, "500 K": 0.875, "600 K": 0.899}, "notes_on_the_results": {"cautions": ["In this cell, some interpolated modes away from Γ are imaginary, and are left out."]}}, "dielectric_response": {"method": "Perturbation theory in r²SCAN+rVV10 by our DFT code, on a shifted 2×2×2 mesh, with the ions' part from the harmonic modes at Γ. One soft mode can dominate that part in a cell.", "known_error": "These weren't themselves checked against measurements. In 356 oxide cells both constants were a median 2% above those of a method in VASP, whose static constant erred by about 25% against measured oxides. That one was 1.6 to 1.8 times too high for five of nine films with much La or Zr, and only 0.4 to 0.6 of the four highest measured constants, those of Nb₂O₅, SrTa₂O₆, LaLuO₃ and a bismuth borate.", "electronic_dielectric_constant": 4.37, "static_dielectric_constant": 24.3, "mean_born_charges_e": {"Nb": 6.15, "O": -2.54, "Si": 4.18, "Ta": 6.52}}, "run_times": ["r²SCAN+rVV10 relaxation, perturbation theory with a field and Allen–Feldman sums in our DFT code (97 atoms): 459 s on 16 vCPUs (AMD EPYC)."]}